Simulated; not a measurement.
{"formula": "LiMnO2", "space_group": "Pmmn", "property": "infrared spectrum", "method": {"name": "r²SCAN+U (U = 1.7 eV on Mn), from the harmonic vibrations at Γ and the Born charges, with those charges from Berry phases, and with the electronic permittivity in HSE06", "program": "our DFT code", "known_error": "In our tests of r²SCAN on 200 measured infrared and Raman lines of 41 crystals, half of the frequencies were within 1.6% and nine in ten within 7%, soft ones worst, but no intensity was compared with a measurement; none of those tests was on a magnet."}, "notes": ["In our tests HSE06's electronic permittivity was 5% below the measured one in MnO, and 7 to 25% below PBEsol+U's in four oxides.", "By symmetry, the optical modes are 4Ag + 4B2g + 4B3g, seen in Raman spectra alone; and 3B1u + 3B2u + 3B3u, seen in infrared spectra alone.", "Only a few kinds of bond are examined in naming a mode's motion, so it may also stretch others.", "The magnetic order has less symmetry than the atoms, and the modes are averaged over its domains, so any splitting that it causes is left out.", "The lines are at their harmonic, transverse frequencies. Stability away from Γ wasn't calculated. Intensities are areas, averaged over directions and for a mole of the formula as it's written. A relative one has the largest as 100, and is null where symmetry forbids the line. Brackets give the direction of the field that is absorbed. Only the main shares of the kinetic energy are given.", "The remaining notes are on the crystal's structure and ground state.", "A real form can lie above another if it is made at high pressure or temperature. DFT can also misrank two forms, as r²SCAN puts rutile above anatase, and hcp Co above bcc.", "In our tests on oxides, the gap in r²SCAN with a U missed measured ones by 0.5 eV on average, and was about as often too wide as too narrow.", "r²SCAN+U can choose the wrong magnetic order, or give one to a crystal that really has none."], "values": {"infrared_active_lines": 9, "strongest_line_cm-1": 492, "its_intensity_km_per_mol": 1259, "total_intensity_km_per_mol": 2885, "highest_polar_longitudinal_frequency_cm-1": 769, "lines": [{"frequency_cm-1": 94, "symmetry": "B2u (∥ b)", "relative_intensity": 22, "raman_active": false, "kinetic_energy": "Li 65%, O 34%", "motion": "stretches Li–O"}, {"frequency_cm-1": 151, "symmetry": "B3g", "relative_intensity": null, "raman_active": true, "kinetic_energy": "O 53%, Li 46%", "motion": "stretches Li–O"}, {"frequency_cm-1": 168, "symmetry": "B2g", "relative_intensity": null, "raman_active": true, "kinetic_energy": "Mn 75%, O 25%"}, {"frequency_cm-1": 189, "symmetry": "Ag", "relative_intensity": null, "raman_active": true, "kinetic_energy": "Mn 65%, O 31%"}, {"frequency_cm-1": 207, "symmetry": "B3g", "relative_intensity": null, "raman_active": true, "kinetic_energy": "Mn 91%"}, {"frequency_cm-1": 236, "symmetry": "B2u (∥ b)", "relative_intensity": 30, "raman_active": false, "kinetic_energy": "O 71%, Mn 28%"}, {"frequency_cm-1": 246, "symmetry": "B3u (∥ a)", "relative_intensity": 8, "raman_active": false, "kinetic_energy": "Li 88%", "motion": "stretches Li–O"}, {"frequency_cm-1": 271, "symmetry": "B2g", "relative_intensity": null, "raman_active": true, "kinetic_energy": "Li 100%", "motion": "stretches Li–O"}, {"frequency_cm-1": 293, "symmetry": "B2u (∥ b)", "relative_intensity": 0, "raman_active": false, "kinetic_energy": "O 61%, Li 26%"}, {"frequency_cm-1": 352, "symmetry": "B3g", "relative_intensity": null, "raman_active": true, "kinetic_energy": "O 64%, Li 35%"}, {"frequency_cm-1": 394, "symmetry": "B1u (∥ c)", "relative_intensity": 41, "raman_active": false, "kinetic_energy": "Li 84%, O 15%", "motion": "stretches Li–O"}, {"frequency_cm-1": 400, "symmetry": "B3u (∥ a)", "relative_intensity": 4, "raman_active": false, "kinetic_energy": "O 92%", "motion": "stretches Mn–O"}, {"frequency_cm-1": 404, "symmetry": "Ag", "relative_intensity": null, "raman_active": true, "kinetic_energy": "Li 90%", "motion": "stretches Li–O"}, {"frequency_cm-1": 412, "symmetry": "B2g", "relative_intensity": null, "raman_active": true, "kinetic_energy": "O 100%", "motion": "stretches Mn–O"}, {"frequency_cm-1": 448, "symmetry": "B3g", "relative_intensity": null, "raman_active": true, "kinetic_energy": "O 75%, Li 18%"}, {"frequency_cm-1": 492, "symmetry": "B3u (∥ a)", "relative_intensity": 100, "raman_active": false, "kinetic_energy": "O 69%, Mn 30%", "motion": "stretches Mn–O"}, {"frequency_cm-1": 522, "symmetry": "B2g", "relative_intensity": null, "raman_active": true, "kinetic_energy": "O 75%, Mn 25%", "motion": "stretches Mn–O"}, {"frequency_cm-1": 558, "symmetry": "Ag", "relative_intensity": null, "raman_active": true, "kinetic_energy": "O 84%", "motion": "stretches Mn–O"}, {"frequency_cm-1": 589, "symmetry": "B1u (∥ c)", "relative_intensity": 23, "raman_active": false, "kinetic_energy": "O 72%, Mn 27%", "motion": "stretches Mn–O"}, {"frequency_cm-1": 623, "symmetry": "B1u (∥ c)", "relative_intensity": 0, "raman_active": false, "kinetic_energy": "O 79%", "motion": "stretches Mn–O"}, {"frequency_cm-1": 658, "symmetry": "Ag", "relative_intensity": null, "raman_active": true, "kinetic_energy": "O 75%, Mn 22%", "motion": "stretches Mn–O"}]}, "structure": {"origin_choice": 2, "cell": {"a": 2.81, "b": 4.575, "c": 5.731}, "sites": [["Li", "2a", 0.25, 0.25, 0.1169], ["Mn", "2a", 0.25, 0.25, 0.6354], ["O", "2b", 0.25, 0.75, 0.1402], ["O", "2b", 0.25, 0.75, 0.6]], "relaxed_in": "r²SCAN+U (U = 1.7 eV on Mn)", "starting_structure": "a measured one from the Crystallography Open Database"}, "ground_state": {"method": "r²SCAN+U", "program": "our DFT code", "energy_above_hull_meV_per_atom": 10, "magnetic_order": "antiferromagnetic"}, "repeats": [{"of": "the infrared spectrum", "report": ["Where the record gives no value, any figure that this repeat has for it isn't a value either.", "The force constants were calculated again, by displacements in VASP with r²SCAN+U, on the first calculation's structure, with no atom relaxed again. The highest mode lies at 660 cm⁻¹. The line at 492 cm⁻¹ moves to 499. The strengths rest on Born charges from Berry phases in VASP with r²SCAN+U. The strongest line, at 499 cm⁻¹ and of symmetry B3u, has 1240 km/mol for each formula unit. All the infrared modes together have 2860, or 77.66 km/mol for each Å³. The strongest has 43% of the whole spectrum's strength."]}], "notes_on_the_results": {"notes": ["The Born charges, as means over directions and each element's atoms, are 1.25 for Li, 2.91 for Mn and −2.08 for O. A line's dipole needn't follow from the mean Born charges, since their principal values run from 1.07 to 1.58 for Li, from 1.95 to 4.33 for Mn and from −2.90 to −1.28 for O.", "The remaining notes are on the crystal's structure and ground state.", "The crystal lies 10 meV per atom above another structure of this formula, one built by analogy with a form of LiDyO₂, in space group P2_1/c."]}, "run_times": {"this_property": ["Our DFT code, r²SCAN+U finite-difference Γ-point phonons with their ground state (16 atoms, 5×5×5 k-mesh, spin-polarised): 98 s on 16 vCPUs (AMD EPYC).", "Our DFT code, r²SCAN+U single point with Berry-phase polarisation, 13 runs (16 atoms, 6×6×6 k-mesh, spin-polarised): 11 to 28 s each on 16 vCPUs (AMD EPYC), summing to 4.8 min.", "Our DFT code, HSE06 single point (16 atoms, 32 k-points, spin-polarised): 4.5 min on 16 vCPUs (AMD EPYC).", "Our DFT code, HSE06 DFPT permittivity and Born charges with their ground state (16 atoms, 32 k-points, further k-points of its own for the field's response, spin-polarised): 8.1 min on 16 vCPUs (AMD EPYC).", "Together these used 5.1 vCPU-hours."]}}